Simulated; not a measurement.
{"formula": "Y3MnCo8", "space_group": "R3m", "property": "electric field gradients and quadrupole couplings", "method": {"name": "r²SCAN", "program": "dft", "known_error": "In our tests on 74 crystals, none a known magnet or with a U, 83 quadrupole couplings lay typically 10% from the measured ones, but small ones can be far off, and in four salts with nearly degenerate d orbitals Fe's Mössbauer splittings were mostly 1.6 to 3 times too large."}, "notes": ["The gradients are for atoms at rest. Vzz is the tensor's principal value of largest size. A coupling is the size of eQVzz/h, for the isotope's tabulated quadrupole moment Q (Stone, IAEA, INDC(NDS)-0833, 2021). A site's number counts its element's sites in the structure's order.", "The gradients are those of the magnetic state, whose order, uneven filling of the orbitals or slight distortion can give a site a gradient or an asymmetry that the structure's symmetry forbids. Where it makes a site's atoms differ, the largest is given. An NQR line leaves out the hyperfine field of that order, which would split it.", "The remaining notes are on the crystal's structure and ground state.", "r²SCAN puts the magnetic metals Cr, Fe and Co too low in energy beside many of their compounds, so one that has been made can seem unstable, most of all where that element is among its competing phases.", "r²SCAN can give a metal moments that are too large, or that the real one lacks, and can choose the wrong order."], "caution": "Some of these results are doubtful; see the notes after them.", "structure": {"cell": {"a": 4.996, "c": 24.555}, "sites": [["Y", "3a", 0, 0, 0], ["Y", "3a", 0, 0, 0.1291], ["Y", "3a", 0, 0, 0.5088], ["Mn", "3a", 0, 0, 0.6289], ["Co", "3a", 0, 0, 0.3127], ["Co", "3a", 0, 0, 0.8167], ["Co", "9b", 0.1639, 0.8361, 0.9019], ["Co", "9b", 0.1689, 0.8311, 0.3966]], "relaxed_in": "r²SCAN", "starting_structure": "a calculated one from the Alexandria database"}, "values": {"sites": {"Y1": {"Vzz_1e21_V_per_m2": 2.64, "asymmetry": 0.0}, "Y2": {"Vzz_1e21_V_per_m2": -1.42, "asymmetry": 0.0}, "Y3": {"Vzz_1e21_V_per_m2": -2.08, "asymmetry": 0.0}, "Mn": {"Vzz_1e21_V_per_m2": 0.29, "asymmetry": 0.0, "isotope": "55Mn", "quadrupole_coupling_size_MHz": 2.34, "highest_NQR_line_MHz": 0.701}, "Co1": {"Vzz_1e21_V_per_m2": -0.34, "asymmetry": 0.0, "Vzz_axis": "along c", "isotope": "59Co", "quadrupole_coupling_size_MHz": 3.4, "highest_NQR_line_MHz": 0.73}, "Co2": {"Vzz_1e21_V_per_m2": -3.19, "asymmetry": 0.0, "Vzz_axis": "along c", "isotope": "59Co", "quadrupole_coupling_size_MHz": 32.4, "highest_NQR_line_MHz": 6.94}, "Co3": {"Vzz_1e21_V_per_m2": -3.55, "asymmetry": 0.56, "Vzz_axis": "at 38° to its shortest bond (to Co)", "isotope": "59Co", "quadrupole_coupling_size_MHz": 36.0, "highest_NQR_line_MHz": 7.47}, "Co4": {"Vzz_1e21_V_per_m2": -1.48, "asymmetry": 0.31, "Vzz_axis": "at 44° to its shortest bond (to Co)", "isotope": "59Co", "quadrupole_coupling_size_MHz": 15.0, "highest_NQR_line_MHz": 3.19}}}, "ground_state": {"method": "r²SCAN", "program": "dft", "energy_above_hull_meV_per_atom": 52, "magnetic_order": "ferromagnetic"}, "notes_on_the_results": {"notes": ["At Co1, a coarser mesh of k-points changes the gradient by 5%.", "By Löwdin's projections, Co2's d orbitals hold 7.82 electrons, and dxy + dx²−y² − (dxz + dyz)/2 − dz² is +0.13, with z along the axis of Vzz; Co3's d orbitals hold 7.80 electrons, and dxy + dx²−y² − (dxz + dyz)/2 − dz² is +0.09, with z along the axis of Vzz; Co4's d orbitals hold 7.78 electrons, and dxy + dx²−y² − (dxz + dyz)/2 − dz² is +0.13, with z along the axis of Vzz. These counts move charge from anions to cations, so they compare only between sites with like neighbours, and to about 0.03 electron. A positive imbalance makes Vzz more positive, but uneven p orbitals, which aren't counted, often outweigh it.", "At Y1, Y2, Y3 and Mn, a coarser mesh of k-points may change the gradient by up to a quarter, or by 0.04 × 10²¹ V/m² where it is small."]}, "run_times": {"this_property": ["r²SCAN single point with electric field gradients, 2 runs (12 atoms, spin-polarised): 51 s (500 k-points) and 2.1 min (1,323 k-points) on 16 vCPUs (AMD EPYC).", "r²SCAN single point (12 atoms, 512 k-points, spin-polarised): 71 s on 16 vCPUs (AMD EPYC).", "Together these used 66 vCPU-minutes."]}}